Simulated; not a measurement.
{"formula": "Ca3Ag8Zn3", "space_group": "Immm", "property": "orbital make-up of the electronic states", "method": {"name": "r²SCAN, with Löwdin's projections of the states", "program": "our DFT code", "known_error": "In our tests on 61 crystals, our DFT code and VASP agreed within 0.05 eV on a centre and 1 point on a share nine times in ten, but another choice of orbitals often changes a share by 10 to 60% of itself, and typically moves a centre by 0.1 eV, or by 0.3 for an early metal's d and 0.7 for a metal's p."}, "notes": ["Our DFT code projects the states on free atoms' orbitals, made orthogonal by Löwdin's method, and our own script averages over energy, so counts and shares are approximate.", "A shell's centre is the mean energy of the middle 80% of its filled states, over all its element's atoms, and its marks are the means around their 10% and 90% points. Its count includes its share of the bonds, so a formally empty shell has one too.", "In our tests against measurement (in arXiv:1505.05245 and arXiv:2007.11150), r²SCAN put the d states of Zn and Cd 1.6 to 3.2 eV too high.", "Energies are from the Fermi level, and states are counted down to −12 eV, or −17 for Zn 3d. A shell may have gaps between its marks, so its centre is a mean and needn't be a level. Weight in a distant band can pull a mark far out, and the centre too.", "Densities of states are of both spins, and are converged to about 5%, except beside narrow peaks and in dips. Those at the Fermi level are averaged over about 0.1 eV, so beside a steep edge they take in its tail.", "The empty d shell of Ca is projected on for the shares, and not for the counts.", "The d shell of Ca is wide enough to take in part of the neighbours' states, so its weight at the Fermi level can be too high."], "caution": "Some of these results are doubtful; see the notes after them.", "values": {"filled_shells": {"Ag 4d": {"electrons_per_atom": 9.9, "centre_eV": -5.04, "lower_mark_eV": -6.0, "upper_mark_eV": -4.0}, "Zn 3d": {"electrons_per_atom": 10.0, "centre_eV": -7.59, "lower_mark_eV": -7.8, "upper_mark_eV": -6.9}}, "states_at_the_fermi_level_per_eV_per_atom": 0.41, "mean_states_per_eV_per_atom_in_ranges_from_the_fermi_level": {"−1.5 to 0 eV": 0.32, "−0.3 to 0 eV": 0.38, "0 to 0.3 eV": 0.38, "0 to 1.5 eV": 0.42}, "shares_at_the_fermi_level_percent": {"Ca 3d": 24, "Ag 4d": 5, "the rest": 71}, "states_at_the_fermi_level_per_eV_per_atom_of_its_element": {"Ca 3d": 0.47, "Ag 4d": 0.034, "Zn 3d": 0.006}}, "structure": {"cell": {"a": 4.55, "b": 9.626, "c": 13.15}, "sites": [["Ca", "2a", 0, 0, 0], ["Ca", "4i", 0, 0, 0.3047], ["Ag", "8l", 0, 0.287, 0.1173], ["Ag", "8l", 0, 0.356, 0.3261], ["Zn", "2d", 0.5, 0, 0.5], ["Zn", "4h", 0, 0.2115, 0.5]], "relaxed_in": "r²SCAN", "starting_structure": "a calculated one from the Alexandria database"}, "ground_state": {"method": "r²SCAN", "program": "our DFT code", "energy_above_hull_meV_per_atom": 40, "magnetic_order": "none"}, "notes_on_the_results": {"notes": ["Within 1.5 eV of the Fermi level the density of states, per eV and atom and averaged over about 0.1 eV, is highest (0.45) at +1.05 eV. Within 1.5 eV of the Fermi level it is lowest (0.27) at the lower end of that range.", "The rest of the states lies in shells that aren't named, such as most elements' outer s, or in no orbital, as between the atoms. At the Fermi level it is so large that the named shells are a poor description. Most metals' empty p shells aren't projected on, so their neighbours' counts and shares take in part of that weight."]}, "run_times": {"this_property": ["Our DFT code, r²SCAN single point with density of states, 2 runs (14 atoms, 9×9×9 k-mesh, 16×16×16 k-mesh for the density of states): 83 to 92 s each on 16 vCPUs (AMD EPYC).", "Of these, the runs added for the analysis of the shells (methods run: r²SCAN) used 25 vCPU-minutes.", "Of these, the runs added for the analysis of the Fermi level (methods run: r²SCAN) used 22 vCPU-minutes.", "A calculation may also rest on runs that weren't added for it."]}}